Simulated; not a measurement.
{"formula": "CoSn3(PO4)4", "space_group": "Pm", "property": "band gap", "method": {"name": "HSE06, without phonons or spin–orbit coupling, but for the values that name the coupling", "program": "dft", "known_error": "In our tests on 44 magnetic insulators of 3d metals, HSE06 missed the measured gap, mostly an edge of absorption, by 0.7 eV on average, and was usually too wide."}, "notes": ["Whether the gap is direct is judged in the zone of the magnetic cell, which is twice as large as the crystal's primitive cell and folds its bands.", "That is with the moments along c, and is only an estimate, since a magnet's band edges may be other states in the two methods.", "The remaining notes are on the crystal's structure and ground state.", "r²SCAN+U can choose the wrong magnetic order, or give one to a crystal that really has none."], "structure": {"cell": {"a": 4.999, "b": 6.038, "c": 10.146, "beta": 89.97}, "sites": [["Co", "1a", 0.0371, 0, -0.0019], ["Sn", "1a", 0.3701, 0, 0.4882], ["Sn", "1b", 0.5318, 0.5, 0.0586], ["Sn", "1b", 0.8734, 0.5, 0.5595], ["P", "1a", 0.5638, 0, 0.1834], ["P", "1a", 0.7811, 0, 0.6816], ["P", "1b", 0.0988, 0.5, 0.8825], ["P", "1b", 0.3521, 0.5, 0.3494], ["O", "1a", 0.0559, 0, 0.613], ["O", "1a", 0.2672, 0, 0.1623], ["O", "1a", 0.6305, 0, 0.3329], ["O", "1a", 0.8108, 0, 0.8279], ["O", "1b", 0.156, 0.5, 0.7387], ["O", "1b", 0.2609, 0.5, 0.2048], ["O", "1b", 0.6508, 0.5, 0.3572], ["O", "1b", 0.7947, 0.5, 0.9092], ["O", "2c", 0.24, 0.3016, 0.9553], ["O", "2c", 0.2209, 0.296, 0.4199], ["O", "2c", 0.6055, 0.1929, 0.6214], ["O", "2c", 0.7092, 0.2011, 0.1152]], "relaxed_in": "r²SCAN+U (U = 2.3 eV on Co)", "starting_structure": "a calculated one from the Materials Project"}, "values": {"band_gap_eV": 2.09, "gap_type": "indirect", "least_direct_gap_eV": 2.25, "band_gap_with_spin_orbit_eV": 2.09, "sizes_of_the_largest_moments_within_atomic_spheres_μB": {"Co": 2.63}}, "ground_state": {"method": "r²SCAN+U", "program": "dft", "energy_above_hull_meV_per_atom": 108, "band_gap_eV": 1.33, "band_gap_with_spin_orbit_eV": 1.33, "magnetic_order": "antiferromagnetic"}, "notes_on_the_results": {"notes": ["Spin–orbit coupling doesn't change the gap in r²SCAN+U on this structure, and so is taken not to change HSE06's."]}, "run_times": {"this_property": ["HSE06 single point with band energies (48 atoms, 12 k-points, bands at 5 k-points, spin-polarised): 1.8 min on 32 vCPUs (AMD EPYC)."]}}